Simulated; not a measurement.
{"formula": "SnMoF6", "space_group": "C2/m", "property": "orbital make-up of the electronic states", "method": {"name": "r²SCAN+U (U = 2.7 eV on Mo), with Löwdin's projections of the states", "program": "our DFT code", "known_error": "In our tests on eleven compounds of Cr to Ni, VASP's U, which acts on other orbitals than our DFT code's, gave the d states 1 to 9 points more of the valence edge, in one made the lowest empty state another band's, and moved the d states' centre up by up to 0.4 eV and the anion's p down by up to 0.6 in the five where those were compared, while another choice of orbitals often changes a share by 10 to 60% of itself."}, "notes": ["Our DFT code projects the states on free atoms' orbitals, made orthogonal by Löwdin's method, and our own script averages over energy, so counts and shares are approximate.", "A shell's centre is the mean energy of the middle 80% of its filled states, over all its element's atoms, and its marks are the means around their 10% and 90% points. Its count includes its share of the bonds, so a formally empty shell has one too.", "What a shell has below the lowest energy that is counted, as in the 2s bands of N, O and F, is left out, so its count can be short.", "Energies are from the valence-band top, and states are counted down to −12 eV, or −17 for Sn 5s. A shell may have gaps between its marks, so its centre is a mean and needn't be a level. Weight in a distant band can pull a mark far out, and the centre too.", "The U lowers the filled states of the shell that it acts on and raises the empty ones, so these figures depend on its size.", "The shares of the highest filled and the lowest empty state are means over any states that are degenerate with them. Those within 0.3 eV can differ, since a flatter band nearby can outweigh that state.", "The rest of the states lies in shells that aren't named, such as most elements' outer s, or in no orbital, as between the atoms. Most metals' empty p shells aren't projected on, so their neighbours' counts and shares take in part of that weight.", "These states are calculated without spin–orbit coupling, which would split Sn 5p.", "The remaining notes are on the crystal's structure and ground state.", "The gap in r²SCAN+U may be too narrow, but a U on Mo or W can also open a gap in a crystal that is really a metal.", "r²SCAN+U can choose the wrong magnetic order, or give one to a crystal that really has none.", "With a U, an order of the d orbitals can distort a crystal far more than it really does."], "caution": "The crystal's structure or ground state is in some doubt; see the notes after the results.", "structure": {"cell": {"a": 10.063, "b": 6.146, "c": 5.895, "beta": 124.87}, "sites": [["Sn", "2a", 0, 0, 0], ["Mo", "2d", 0, 0.5, 0.5], ["F", "4i", 0.2717, 0, 0.1553], ["F", "8j", 0.0593, 0.2761, 0.3397]], "relaxed_in": "r²SCAN+U (U = 2.7 eV on Mo)", "starting_structure": "a calculated one, made by putting other elements into a structure from the Materials Project or the Crystallography Open Database and relaxing it with the learned potential PET-OMat"}, "values": {"filled_shells": {"Sn 5s": {"electrons_per_atom": 1.9, "centre_eV": -3.42, "lower_mark_eV": -7.7, "upper_mark_eV": -0.7}, "Sn 5p": {"electrons_per_atom": 0.6, "centre_eV": -5.51, "lower_mark_eV": -6.8, "upper_mark_eV": -3.4}, "Mo 4d": {"electrons_per_atom": 3.4, "centre_eV": -4.07, "lower_mark_eV": -6.8, "upper_mark_eV": -0.4}, "F 2p": {"electrons_per_atom": 5.6, "centre_eV": -4.61, "lower_mark_eV": -6.5, "upper_mark_eV": -3.2}}, "shares_within_0.3_eV_of_the_valence_band_top_percent": {"Mo 4d": 44, "F 2p": 40, "Sn 5s": 12, "Sn 5p": 1, "the rest": 3}, "shares_within_0.3_eV_of_the_conduction_band_bottom_percent": {"Mo 4d": 74, "F 2p": 20, "Sn 5p": 1, "the rest": 4}, "shares_of_the_highest_filled_state_percent": {"Mo 4d": 44, "F 2p": 41, "Sn 5s": 12, "the rest": 3}, "shares_of_the_lowest_empty_state_percent": {"Mo 4d": 73, "F 2p": 18, "Sn 5p": 4, "the rest": 4}, "other_spins_edge_below_the_valence_band_top_eV": 0.62, "other_spins_edge_above_the_conduction_band_bottom_eV": 1.05, "top_and_bottom_have_opposite_spins": false}, "ground_state": {"method": "r²SCAN+U", "program": "our DFT code", "energy_above_hull_meV_per_atom": 144, "magnetic_order": "ferromagnetic", "kind_of_order_is_decided_in_this_method": false}, "notes_on_the_results": {"notes": ["The remaining notes are on the crystal's structure and ground state.", "The crystal's relaxation moved far from the starting structure.", "The crystal's relaxation began in space group Fm-3m with 8 atoms in the primitive cell, and didn't keep that symmetry.", "The magnetic order is undecided, since the lowest states are too close to rank with confidence.", "The gap depends on the order: in r²SCAN+U and on the same k-points, another state, with opposed spins and no net moment, has a gap that is 0.13 eV wider.", "The electrons with a U may settle in several states, and this is the lowest that a search found in this cell."]}, "run_times": {"this_property": ["Our DFT code, r²SCAN+U single point with density of states (8 atoms, 5×5×5 k-mesh, 1,452-point k-mesh for the density of states, spin-polarised): 27 s on 16 vCPUs (AMD EPYC)."]}}